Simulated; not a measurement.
{"formula": "CuSCN", "space_group": "Pbca", "property": "an insulator's quasiparticle gap, as photoemission measures it", "method": {"name": "G₀W₀, starting from the crystal as relaxed in r²SCAN", "program": "dft", "settings": {"start": "HSE06"}, "as_run": ["G₀W₀ from HSE06, by the DFT code, on the structure that r²SCAN relaxed in the DFT code, with the screening's full dependence on frequency and without spin–orbit coupling or phonons."], "by_quantity": ["band gap, least direct gap: G₀W₀ from HSE06"], "in_general": "One step of many-body perturbation theory corrects a starting functional's band edges for screened exchange and correlation. Excitons, phonons and spin–orbit coupling, which usually lower absorption edges, are left out. Started from r²SCAN it averaged 0.1 eV above 24 simple solids' measured gaps, and started from HSE06 0.3, scattering by 0.2. Those tests extrapolated the basis, where this calculation takes the DFT code's correction for it, and their errors needn't hold where compact d or f levels form a band edge. The DFT code calculates the quasiparticle levels. Our own scripts extrapolate them in k-points, apply the DFT code's correction for the incomplete basis, interpolate the corrections onto the crystal's denser bands, and for heavy atoms may estimate spin–orbit coupling from its effect in r²SCAN."}, "notes": ["G₀W₀ from HSE06, by the DFT code, on the structure that r²SCAN relaxed in the DFT code, with the screening's full dependence on frequency and without spin–orbit coupling or phonons."], "caution": "Some of these results are doubtful; see the notes after them.", "values": {"band_gap_by_G₀W₀_from_HSE06_in_eV": 4.48, "least_direct_gap_by_G₀W₀_from_HSE06_in_eV": 4.48, "excess_of_the_least_direct_gap_over_the_band_gap_by_G₀W₀_from_HSE06_in_eV": 0}, "structure": {"cell": {"a": 6.581, "b": 10.969, "c": 7.146}, "sites": [["Cu", "8c", 0.1411, 0.1858, 0.1534], ["C", "8c", 0.1379, 0.5755, 0.7956], ["N", "8c", 0.1186, 0.0221, 0.2336], ["S", "8c", 0.1698, 0.7149, 0.8814]], "relaxed_in": "r²SCAN", "starting_structure": "a calculated one from the Materials Project"}, "notes_on_the_results": {"notes": ["Band gap by G₀W₀: 4.48 eV, direct, at Γ. In r²SCAN the conduction-band bottom lies elsewhere, at a point near k = (0, 0.5, 0.41). G₀W₀ puts the band there 0.24 eV above its own bottom. Here k is in the reciprocal axes of the conventional cell.", "In HSE06, G₀W₀'s two edge states lie 3.75 eV apart. With bare exact exchange in place of HSE06's exchange and correlation they would lie 11.8 eV apart, so screening takes back 7.3 eV. The quasiparticles' weights Z are 0.77 at the top and 0.83 at the bottom.", "Convergence: 16 k-points, with the screening and the empty bands cut off at 100 eV, give an unconverged 3.87 eV between the final edge states. Extrapolating the mesh, from 8 and 16 points, changes that by −0.01 eV. The DFT code's own correction for the incomplete basis, taken from two further runs on that finer mesh, one without it and one with it and with the program's own choice of bands and screening cutoff, changes those states' separation by +0.62 eV. The numerical error is about ±0.25 eV, mostly from the basis. That error's share from the basis isn't measured for this crystal, but is taken as 40% of the correction, and at least 0.25 eV.", "The compact d levels of Cu converge very slowly with the basis in GW, so where they form a band edge, the gap rests on the DFT code's correction for that basis, and may be off by a few tenths of an eV. Spin–orbit coupling changes r²SCAN's gap by under 0.02 eV."], "on_the_method": {"caveats": ["The compact d levels of Cu converge very slowly with the basis in GW, so where they form a band edge, the gap rests on the DFT code's correction for that basis, and may be off by a few tenths of an eV.", "The numerical error is about ±0.25 eV, mostly from the basis. That error's share from the basis isn't measured for this crystal, but is taken as 40% of the correction, and at least 0.25 eV."], "uncertainty_of_the_calculation": {"band gap": "0.25 eV"}}}, "run_times": {"this_calculation": ["G₀W₀@HSE06 quasiparticle energies with their ground state (32 atoms, 8 k-points, 1,307 bands, 100 eV screening cutoff): 84 s on 16 vCPUs (Intel Xeon).", "G₀W₀@HSE06 quasiparticle energies with their ground state (32 atoms, 16 k-points, 1,307 bands, 100 eV screening cutoff): 3.0 min on 60 vCPUs (AMD EPYC).", "G₀W₀@HSE06 quasiparticle energies without the basis correction, with their ground state (32 atoms, 16 k-points, 1,307 bands, 100 eV screening cutoff): 6.8 min on 16 vCPUs (Intel Xeon).", "G₀W₀@HSE06 quasiparticle energies with the basis correction, with their ground state (32 atoms, 16 k-points, 811 bands, 100 eV screening cutoff): 2.4 min on 16 vCPUs (Intel Xeon).", "r²SCAN single point with band energies, 2 runs (32 atoms, 24 k-points): 16 s (bands at 2 k-points) and 26 s (bands at 1 k-point) on 4 vCPUs (AMD EPYC).", "r²SCAN+SOC single point with band energies (32 atoms, 24 k-points, with a search for the band edges over many further k-points): 46 s on 16 vCPUs (AMD EPYC).", "Together these used 6.0 vCPU-hours."]}}